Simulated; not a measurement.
{"formula": "Ag2ZrIn", "space_group": "Fm-3m", "property": "relaxed structure and formation energy", "method": {"name": "r²SCAN", "program": "dft", "known_error": "On alloys and other crystals with few anions or none in our tests, it missed measured formation enthalpies by 0.05 eV per atom and volumes by 1.5% on average. Its competing phases and elements may have used any of our builds. Put on one zero, their energies agreed within 0.13 meV per atom in nine of ten, but about one magnetic run in fifty ended in another state."}, "notes": ["A learned potential took the relaxation's first steps, and DFT finished it. No distortion of lower symmetry was looked for, except any that an order of spins or orbitals brings, so the crystal may be unstable against one.", "The hull is built from a list of measured and predicted phases of these elements, in the same method. Most of those were relaxed by a learned potential and then loosely by DFT, which in a few left the potential's cell as it was.", "In our tests the cohesive energies of 22 transition metals missed by 0.4 eV per atom on average, and a compound carries its elements' errors in proportion.", "The states at the Fermi level are averaged over about 0.1 eV.", "The formation energy is relative to fcc Ag, ω-Zr (lower in r²SCAN than its usual form) and tetragonal In.", "Our list of phases has no other structure of this formula, so none was compared."], "values": {"formation_energy_eV_per_atom": -0.157, "energy_above_hull_meV_per_atom": 60, "cohesive_energy_eV_per_atom": 3.61, "band_gap_eV": 0.0, "states_at_fermi_level_per_eV_per_atom": 0.36, "unenhanced_sommerfeld_coefficient_mJ_per_K2_per_mol_of_atoms": 0.85, "density_g_per_cm3": 9.08, "volume_Å3_per_atom": 19.29, "magnetic_order": "none", "dimensions_of_bonding": 3, "is_polar": false, "nearest_neighbours_Å": {"Ag–In": 2.93, "Ag–Zr": 2.93}, "neighbours": {"Ag": "4 In at 2.93 Å, 4 Zr at 2.93 Å and 6 Ag at 3.38 Å", "Zr": "8 Ag at 2.93 Å and 6 In at 3.38 Å", "In": "8 Ag at 2.93 Å and 6 Zr at 3.38 Å"}, "lowest_mixture_of_other_formulas": [{"formula": "ZrIn", "space_group": "P4/mmm", "share_of_atoms": 0.5, "formation_energy_eV_per_atom": -0.434, "structure_is_from": "the Materials Project"}, {"formula": "Ag", "share_of_atoms": 0.5}], "energy_above_that_mixture_meV_per_atom": 60}, "structure": {"cell": {"a": 6.758}, "sites": [["Ag", "8c", 0.25, 0.25, 0.25], ["Zr", "4a", 0, 0, 0], ["In", "4b", 0.5, 0.5, 0.5]], "relaxed_in": "r²SCAN", "before_relaxation": {"source": "a calculated one from the Alexandria database", "space_group": "Fm-3m", "cell": {"a": 6.815}, "sites": [["Ag", "8c", 0.25, 0.25, 0.25], ["Zr", "4a", 0, 0, 0], ["In", "4b", 0.5, 0.5, 0.5]]}}, "notes_on_the_results": {"notes": ["The relaxed crystal is itself among the listed phases, one built by analogy.", "No lower state came from starting with parallel or opposed spins."]}, "run_times": {"relaxation_and_ground_state": ["The learned potential PET-MAD, first guess at the structure, which DFT may not use (4 atoms): 14 s on 4 vCPUs (AMD EPYC).", "r²SCAN single point, 8 runs: from 4 s (4 atoms, 432 k-points, light settings) to 12 s (8 atoms, 256 k-points, spin-polarised, light settings) on 4 vCPUs (AMD EPYC), summing to 51 s.", "r²SCAN relaxation, 2 runs (4 atoms): 6 s (8×8×8 k-mesh, 4 steps) and 12 s (14×14×14 k-mesh, 3 steps) on 4 vCPUs (AMD EPYC).", "r²SCAN single point with band energies (4 atoms, 8×8×8 k-mesh, bands at 108 k-points): 7 s on 4 vCPUs (AMD EPYC).", "Together these used 6.0 vCPU-minutes."]}}